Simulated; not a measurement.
{"formula": "Sr3(PO4)2", "space_group": "P2_1/c", "property": "refractive index and optical absorption", "method": {"name": "r²SCAN by independent particles, moved to HSE06's gap, without excitons, local fields, phonons or spin–orbit coupling", "program": "dft", "known_error": "In our tests on 54 crystals with direct gaps over 1.2 eV, it missed the refractive index measured below the gap by 3% on average, while Abbe numbers were about a quarter too high, and absorption near the edge was often only half the measured."}, "notes": ["The onsets share the error of HSE06's gap. In our tests on 19 crystals other than halides to which it gave over 6 eV, HSE06 missed the measured gap, mostly an edge of absorption, by 0.65 eV on average, and was usually too narrow.", "The remaining notes are on the crystal's structure and ground state.", "The gap in r²SCAN is typically 20 to 30% too narrow, by our tests."], "values": {"refractive_index_at_long_wavelengths": 1.55, "electronic_permittivity": 2.39, "refractive_index_at_589_nm": 1.56, "refractive_index_at_589_nm_by_polarisation": {"nearly perpendicular to the bc plane": 1.54, "at 5° from c": 1.56, "along b": 1.57}, "birefringence_at_long_wavelengths": 0.022, "birefringence_at_589_nm": 0.023, "abbe_number": 69, "onset_of_direct_absorption_at_1_per_μm_eV": 7.38, "onset_above_band_gap_eV": 1.27, "onset_of_direct_absorption_at_10_per_μm_eV": 7.96, "direct_absorption_at_589_nm_per_μm": 0, "efficiency_of_an_ideal_solar_cell_0.5_μm_thick_by_direct_absorption_percent": 0.0}, "structure": {"cell": {"a": 5.44, "b": 9.533, "c": 10.028, "beta": 118.65}, "sites": [["Sr", "2a", 0, 0, 0], ["Sr", "4e", 0.0571, 0.1332, 0.6569], ["P", "4e", 0.3267, 0.6725, 0.2504], ["O", "4e", 0.1818, 0.6006, 0.3334], ["O", "4e", 0.2063, 0.678, 0.7025], ["O", "4e", 0.2596, 0.5838, 0.1084], ["O", "4e", 0.3559, 0.1818, 0.1443]], "relaxed_in": "r²SCAN", "starting_structure": "a guess, made by putting other elements into another crystal's structure, and relaxing or resizing it with learned potentials"}, "ground_state": {"method": "r²SCAN", "program": "dft", "energy_above_hull_meV_per_atom": 99, "magnetic_order": "none"}, "notes_on_the_results": {"notes": ["Every transition is moved up by 1.11 eV, which makes the least direct gap 6.10 eV, as in HSE06. That is also its band gap.", "The transition across r²SCAN's least direct gap, at Γ, is forbidden or nearly so: its Kane energy 2|p|²/m is under 0.01 eV. The first transition at that point whose mean Kane energy is 1 eV or more lies 1.51 eV higher.", "Direct absorption that is under 1 per μm, but can still matter in a thick piece, begins at the least direct gap of 6.10 eV.", "Some polarisation reaches 1 per μm at 7.26 eV, and at 7.54 eV all of them do, a spread of 0.28 eV. The first polarisation lies nearly perpendicular to the ab plane and the last at 25° from a, 72° apart.", "Up to 13 eV, the mean ε₂, smoothed by 0.1 eV, has peaks of 2.6 at 10.9 eV and 2.7 at 12.3 eV.", "The remaining notes are on the crystal's structure and ground state.", "The crystal lies 99 meV per atom above another structure of this formula, a measured one (COD 1529463) in space group R-3m."]}, "run_times": {"this_property": ["HSE06 single point with band energies (26 atoms, 12 k-points, bands at 6 k-points): 22 s on 16 vCPUs (AMD EPYC).", "r²SCAN single point with independent-particle optics (26 atoms, 45 k-points, 209 bands, k·p interpolation between the k-points): 43 s on 16 vCPUs (AMD EPYC).", "r²SCAN single point with independent-particle optics (26 atoms, 45 k-points, 1 k-point for the optics, 85 empty bands): 16 s on 16 vCPUs (AMD EPYC).", "Together these used 22 vCPU-minutes."]}}